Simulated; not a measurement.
{"step": "SiClN(CH3)2* → SiN(CH3)2* + Cl*", "face": "tetragonal MoSi₂(110)", "about": "Part of a network of reactions for the thermal atomic layer deposition of MoSi2 on itself. The slab was cut from the crystal at rev-vdW-DF2's lattice (a = 3.215, c = 7.867 Å), and is 6.8 Å thick, with its lowest 50% of atoms held and Mo and Si outermost. In rev-vdW-DF2 its surface energy is 8% above that of the lowest face that was tried, (112), at chemical potentials midway between those of the film's equilibria with its two neighbouring solids. In rev-vdW-DF2's tests of this slab with Cl, CO and an adatom, a finer k-mesh than the energies' moved an energy of adsorption by up to 0.005 eV (0.2%), a wider cell (where the site was the same) by 0.007 eV (0.3%), and more held layers by 0.04 eV (2.1%), where the percentages are of those energies' mean size. The film is taken to be this form of the crystal, though it may grow in another, or be amorphous.", "method": "Plane-wave PAW DFT in our DFT code. rev-vdW-DF2 made the structures and vibrations, from starts that learned potentials proposed, and r²SCAN+rVV10, optB88-vdW and RPBE are single points on those structures. optB88-vdW is close kin to rev-vdW-DF2, so their agreement shows little, and RPBE has no dispersion, so it binds large fragments too weakly. A star marks what is adsorbed. Each fragment is alone in its cell on a clean face, where a film that grows is crowded and rough. Energies are electronic, with no zero-point energy unless they say so. The slab is Mo28Si56, with its lowest 42 atoms held, in a cell of 1.25 nm² by 25 Å, with a dipole correction. Its k-mesh is 2×2 shifted for structures and 3×3 for energies, which are extrapolated from a Gaussian smearing of 0.2 eV. Each energy had a search for lower electronic states. rev-vdW-DF2's also tested for a magnet, and the other methods have spin only where it found one. Wavenumbers are with the slab held still, so by the reduced mass the stretch of a bond to one of its atoms is too low, by up to about half where that atom is much the lighter. Reactants and products are each at their lowest found, and apart, from runs that aren't among those timed here. Atoms count as bonded within 1.22 times the sum of their covalent radii plus 0.1 Å, and hollows of different stacking aren't told apart.", "search": "The learned potential PET-MAD began 18 scans and 40 guesses with the bonds half made, and refined the lowest, which it also tried at 24 other places. Another learned potential climbed from 32 copies of the lowest tops. DFT tried 4 of the lowest paths, and a lower one may exist. Moves between sites and conformers are taken to be faster than the step. One calculator jumped between all these structures, which is the likely cause of any warning on its trajectory's energy.", "known_errors": ["Against 15 barriers of small molecules on Ru, Rh, Ir and NiAl, derived from measurements (three are those of functionals that match molecular beams, one of them RPBE), the mean absolute error was 0.41 eV (46% of the mean size) in rev-vdW-DF2, 0.50 (55%) in r²SCAN+rVV10, 0.35 (39%) in optB88-vdW and 0.16 (18%) in RPBE. On average rev-vdW-DF2 put the 7 from the gas 0.56 eV (77%) too low, the 5 splittings on the surface 0.29 eV (31%) too low and the 3 recombinations 0.28 eV (22%) too high. In rev-vdW-DF2, 29 differences between them of over 0.2 eV (0.87 on average) were 58% off, and 86% had the right sign. So rev-vdW-DF2 missed our pass mark (0.2 eV and 25%, with differences under 50% off and 85% right in sign). RPBE met it. Trends between faces are barely tested. No measured case had a halogen, a precursor or a large ligand, or was on Mo or a silicide.", "A random 162 steps were searched again on PET-MAD alone, about three times as hard and from another seed. In rev-vdW-DF2 its top was over 0.1 eV lower (about 14% of a typical barrier) in 24, and that much higher in 11. Only 10 of the lower ones were converged saddles that lead to the products, and those were at most 0.5 eV lower.", "As a test of the program alone, VASP made r²SCAN+rVV10 single points on the same structures for 1099 steps of smaller fragments without spin. Its barriers differed from our DFT code's by a mean 0.004 eV (0.6% of their mean size), and by at most 0.03."], "outcome": "The top is a saddle that was converged on DFT's forces, with a negative curvature along its mode. DFT relaxations from its two sides gave the structures before and after it. Those could stop at 0.05 eV/Å, so either may be a shelf and no true minimum.", "top_above_the_reactants_eV": {"rev-vdW-DF2": 0.37, "r²SCAN+rVV10": 0.57, "optB88-vdW": 0.37, "RPBE": 0.31, "range": "0.26 eV, 64% of their mean size (0.20 eV without RPBE)"}, "reaction_energy_eV": {"rev-vdW-DF2": -0.07, "r²SCAN+rVV10": 0.07, "optB88-vdW": -0.08, "RPBE": 0.09, "range": "0.17 eV, of values near zero (0.15 eV without RPBE)", "signs": "differ"}, "rates": {"about": "By transition-state theory, at kT/h over the highest in free energy of the top and the two sides, with no tunnelling, diffusion or count of equivalent paths. Where two fragments meet, a constant is per site, and is to be multiplied by both coverages. The adsorbate's atoms vibrate harmonically on a rigid slab, with imaginary modes and those under 50 cm⁻¹ raised to that, which understates the entropy of what is loosely bound.", "°C": [200, 300, 400], "forward": {"rev-vdW-DF2_zero_point_change_to_the_top_eV": -0.05, "rev-vdW-DF2_prefactor_over_the_top_at_300_°C_per_s": "5.3e+13", "log10_rate_constant_per_s": {"rev-vdW-DF2": [10.2, 10.9, 11.4], "r²SCAN+rVV10": [8.2, 9.2, 9.9], "optB88-vdW": [10.3, 10.9, 11.4], "RPBE": [10.9, 11.5, 11.9], "range": [2.7, 2.3, 2.0], "range_without_RPBE": [2.1, 1.7, 1.5]}}, "backward": {"rev-vdW-DF2_zero_point_change_to_the_top_eV": -0.03, "rev-vdW-DF2_prefactor_over_the_top_at_300_°C_per_s": "5.0e+13", "log10_rate_constant_per_s": {"rev-vdW-DF2": [9.2, 10.0, 10.6], "r²SCAN+rVV10": [8.6, 9.5, 10.2], "optB88-vdW": [9.1, 10.0, 10.6], "RPBE": [11.6, 12.0, 12.3], "range": [3.0, 2.5, 2.1], "range_without_RPBE": [0.6, 0.5, 0.4]}}}, "in_rev-vdW-DF2": {"apart": {"SiClN(CH3)2*": "N to 1 Mo; Si to 2 Mo and 2 Si", "SiN(CH3)2*": "N to 1 Mo; Si to 2 Mo and 2 Si", "Cl*": "Cl to 1 Mo"}, "along_the_path": {"before": {"eV_against_the_top_on_the_structures_mesh": 0.0, "parting_Si10–Cl11_Å": 2.37, "bonded": "Si to 1 Mo and 1 Si; Cl to 1 Mo"}, "top": {"eV_against_the_top_on_the_structures_mesh": 0.0, "parting_Si10–Cl11_Å": 2.58, "bonded": "Si to 1 Mo and 2 Si; Cl to 1 Mo"}, "after": {"eV_against_the_top_on_the_structures_mesh": -0.28, "parting_Si10–Cl11_Å": 3.87, "bonded": "Si to 2 Mo and 2 Si; Cl to 1 Mo"}}, "at_the_top": {"bonds_to_the_slab_Å": {"Si10–Si(s)": [2.37, 2.8], "Si10–Mo(s)": [2.47], "Cl11–Mo(s)": [2.6]}, "own_bonds_Å": {"C1–N5": 1.46, "N5–C6": 1.46, "N5–Si10": 1.71, "Si10–Cl11": 2.58}, "bader_charge_e": -0.35, "bader_charges_e": {"C1": 0.34, "N5": -1.46, "C6": 0.34, "Si10": 0.97, "Cl11": -0.6}, "work_function_eV": {"clean": 4.45, "with_it": 4.26}, "d_band_centre_of_the_bonded_atoms_when_clean_eV": -0.11, "largest_move_of_a_slab_atom_Å": 0.2, "wavenumbers_cm-1": "37i 42 60 74 108 111 148 165 193 202 228 271 319 386 684 972 1049 1074 1118 1158 1266 1392 1414 1420 1431 1440 1461 2855 2880 2939 2944 3004 3022", "structure_Å": "C1 0.00 0.00 3.87; H2 -0.07 0.05 4.97; H3 0.36 0.97 3.49; H4 0.75 -0.77 3.60; N5 -1.30 -0.31 3.29; C6 -1.86 -1.58 3.73; H7 -1.91 -1.63 4.83; H8 -1.23 -2.43 3.38; H9 -2.87 -1.72 3.33; Si10 -1.84 0.54 1.90; Cl11 -4.37 0.47 2.39; Si(s) -0.15 -0.68 0.03; Si(s) -2.80 -0.33 -0.08; Mo(s) -1.07 1.84 -0.05; Mo(s) -5.29 0.35 -0.04"}}, "run_times": ["a search for a fragment's poses with the learned potential PET-MAD (95 atoms): 537 s on 16 vCPUs (AMD EPYC).", "a search for a step's saddles with the learned potential PET-MAD (95 atoms): 986 s on 16 vCPUs (Intel Xeon).", "rev-vdW-DF2 search for a saddle and its ends in our DFT code, with the learned potential PET-MAD choosing the steps, 2 runs (95 atoms): 470 to 1,189 s each on 16 vCPUs (Intel Xeon).", "rev-vdW-DF2 relaxation of a slab in our DFT code (84 atoms): 23 s on 16 vCPUs (AMD EPYC).", "rev-vdW-DF2 single point on a slab in our DFT code, with a search for lower electronic states, 3 runs (84 to 95 atoms): 23 to 313 s each on 16 vCPUs (AMD EPYC, Intel Xeon).", "r²SCAN+rVV10 single point on a slab in our DFT code, with a search for lower electronic states, 2 runs (84 to 95 atoms): 89 to 221 s each on 16 vCPUs (AMD EPYC, Intel Xeon).", "optB88-vdW single point on a slab in our DFT code, with a search for lower electronic states, 2 runs (84 to 95 atoms): 34 to 65 s each on 16 vCPUs (AMD EPYC).", "RPBE single point on a slab in our DFT code, with a search for lower electronic states, 2 runs (84 to 95 atoms): 37 to 67 s each on 16 vCPUs (AMD EPYC, Intel Xeon).", "searches for saddles and their ends with a learned potential, and not DFT (95 atoms): 20 s on one shared H100.", "rev-vdW-DF2 force constants of an adsorbate by finite differences in our DFT code, 2 runs (95 atoms): 491 to 530 s each on 16 vCPUs (AMD EPYC, Intel Xeon)."]}